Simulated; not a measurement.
{"material": "amorphous SiO₂/largely crystalline HfO₂ with an oxide layer of 75% Pr and 25% Ba", "family": "dipole layers between amorphous silica and largely crystalline hafnia", "design": {"dopant": "Ba", "codopant": "Pr", "share": 75}, "added_cations_1e14_per_cm2": {"Ba": 1.81, "Pr": 5.44}, "method": "Learned potentials made this structure. NEP89 quenched the two films, and PET-MAD relaxed them, and then, with every mass set to 25 u, melted the middle of the stack at 5000 K, held it at 3200 K for 4.5 ps, cooled it to 1400 K in 9 ps and then to 100 K, and relaxed it. r²SCAN in our DFT code at 500 eV (PAW, Γ point, dipole correction) then relaxed it for up to 12 steps, towards 0.12 eV/Å. Atoms tagged 0 stayed where the potentials put them, and those tagged 2 moved as one body. The undoped stacks' and crystalline oxides' values were calculated beforehand in our DFT code, with the same PAW files. A threshold shift is the vacuum step of a blank, which is the same stack with a layer of HfO₂, less this stack's. The learned potential is poor for open 4f shells, so it melted La in place of Pr, and only the DFT relaxation tells the two apart. There Pr is trivalent, with its 4f electrons held in the core, so their levels are left out of the gap.", "check_against_measurements": "This method missed its check: for six elements, differences between mean shifts were 0.32 V off, where 0.25 was allowed and predicting no change gives 0.44. That supports a large change's direction, and not its size. The other quantities are unchecked. No measured shift was compared for Ba. No measured shift was compared for Pr.", "limits": "There is no silicon channel, gate metal or fixed charge, and the layer was put at the interface by hand. The potentials have no explicit long-range electrostatics. PET-MAD's energies favour large dipoles more than r²SCAN's do, so it probably exaggerates differences between layers. The slab's free faces can set its gap. The melt's height is fixed by an assumed volume for each oxide, which the added thickness mostly repeats.", "note": "This is one small glass. Its step scatters from glass to glass by 0.6 to 1.2 V, depending on the layer, so only the mean of many is a prediction. A state's shares are as our DFT code divides it among the atoms, and another division would give other shares.", "caution": "Some of these results are doubtful; see the notes after them.", "zero_of_the_shifts": "The blank only adds HfO₂ to HfO₂, which should shift nothing, yet its vacuum step lies 0.26 ± 0.05 V from that of the stack with no layer, for an unknown cause. So the zero of these shifts is unsure by about that much, and those from the blank were mostly more negative than the measured ones.", "threshold_shift_of_all_cells_V": {"mean": -0.905, "standard_error": 0.081, "cells": 128, "mean_from_the_stack_with_no_layer": -0.641}, "r2SCAN": {"vacuum_step_hafnia_less_silica_eV": -0.85, "slab_gap_eV": 4.087, "highest_filled_state_shares": {"Si": 0.0, "O": 0.94, "Hf": 0.06, "Pr": 0.0, "Ba": 0.0}, "lowest_empty_state_shares": {"Si": 0.0, "O": 0.4, "Hf": 0.59, "Pr": 0.01, "Ba": 0.0}, "threshold_shift_V": -1.455, "largest_force_left_eV_per_angstrom": 0.112, "dopants": {"Ba": {"effective_coordination_number": 4.1, "oxygen_bond_angstrom": 2.56, "share_of_its_oxygens_on_Si": 0.5, "share_of_its_oxygens_on_Hf": 0.62}, "Pr": {"effective_coordination_number": 5.69, "oxygen_bond_angstrom": 2.423, "share_of_its_oxygens_on_Si": 0.54, "share_of_its_oxygens_on_Hf": 0.5}}, "Si_O_Si_bridges": 40, "oxygens_on_one_Si": 16, "O_O_bonds": 0}, "structure_from_the_learned_potentials": {"cell_angstrom": [10.5, 10.5, 30.0], "elements": "Si O Si Si Si O O Si O O Si O O O O O Si O Si O O O O Si O Si Si O O O O Si O O O Si Si Si O O O Si Si Si Si O Si O O O O O O Si O O Si O O O O O O O O O Si O O Si O O Hf Hf O O O O Hf O Hf O O O O O O O Hf O O O O Hf Hf O O O Hf Hf O O Hf Hf O O O Hf O O O O O O O Hf Hf O Hf O O O O O O O O Hf O Hf O Hf Hf O O Hf O Hf O Hf O Hf Hf O Pr O O Pr Pr O O Ba O O Pr O Pr Ba O O O O Pr", "tags": "0001010000011000011101010110001101000011101101101010110000110100111010112122212111221112112122221221222122112211222122111122111212112112212211111111111111111111111", "positions_angstrom": [[4.517, 4.554, 6.439], [3.075, 4.313, 7.133], [4.161, 9.939, 6.457], [9.02, 7.985, 16.923], [8.043, 7.101, 6.522], [4.425, 3.667, 15.542], [4.951, 3.144, 5.783], [3.866, 0.668, 8.937], [1.1, 3.578, 8.8], [8.564, 9.489, 8.888], [5.426, 1.963, 6.8], [9.17, 9.882, 11.507], [9.701, 3.879, 13.35], [9.339, 2.092, 8.528], [1.422, 2.11, 6.692], [8.844, 5.83, 5.926], [1.598, 0.598, 7.273], [9.408, 4.504, 16.31], [1.016, 7.282, 10.734], [5.228, 1.046, 12.826], [9.036, 8.365, 6.584], [2.895, 0.224, 12.536], [6.899, 2.22, 7.366], [7.002, 7.207, 14.954], [2.257, 0.732, 8.751], [6.7, 6.754, 11.274], [8.782, 8.784, 10.324], [7.51, 6.721, 8.02], [4.508, 1.939, 8.154], [8.569, 0.456, 6.631], [3.586, 5.619, 16.702], [2.301, 9.225, 12.464], [5.689, 4.797, 7.546], [6.776, 4.185, 17.095], [2.621, 10.382, 6.237], [6.006, 6.187, 8.319], [9.541, 4.578, 6.641], [8.461, 1.982, 7.146], [1.973, 8.659, 11.005], [5.878, 6.087, 9.934], [3.295, 8.306, 13.389], [9.264, 9.726, 7.421], [3.31, 4.854, 15.304], [4.428, 7.133, 13.563], [1.624, 3.633, 7.247], [1.736, 6.376, 9.677], [10.153, 0.044, 12.645], [5.227, 0.574, 5.985], [0.106, 1.522, 12.183], [0.638, 4.596, 6.382], [0.846, 9.53, 13.185], [5.017, 7.252, 7.598], [5.366, 7.584, 14.834], [3.972, 1.263, 11.839], [9.304, 4.631, 8.275], [4.519, 5.859, 5.448], [5.155, 7.275, 5.971], [0.322, 10.137, 7.465], [7.484, 7.649, 16.479], [2.066, 1.642, 16.097], [6.736, 7.377, 5.587], [10.008, 7.77, 10.244], [4.384, 8.617, 5.55], [4.37, 9.854, 8.096], [7.86, 5.912, 11.894], [9.754, 3.502, 10.729], [9.485, 2.78, 12.183], [8.979, 3.137, 6.125], [3.681, 5.752, 13.96], [10.008, 3.449, 9.16], [0.848, 6.628, 12.203], [7.308, 8.233, 10.8], [3.618, 2.919, 23.031], [5.253, 2.236, 20.326], [8.862, 1.508, 22.546], [3.621, 1.547, 24.506], [1.871, 4.037, 22.729], [6.676, 0.573, 20.099], [0.12, 2.923, 23.027], [0.319, 5.594, 20.484], [8.775, 1.732, 20.445], [2.844, 5.382, 19.773], [5.367, 1.509, 22.545], [3.616, 6.807, 24.477], [4.205, 0.157, 16.743], [9.478, 10.479, 20.056], [6.6, 1.154, 15.268], [1.874, 9.294, 22.717], [5.806, 6.111, 20.31], [7.749, 8.153, 13.888], [7.119, 4.368, 24.55], [4.026, 0.365, 19.79], [3.616, 4.365, 24.552], [0.122, 8.177, 22.998], [5.367, 5.515, 24.115], [8.867, 4.034, 22.735], [8.299, 2.343, 18.544], [3.625, 9.603, 24.536], [8.872, 0.253, 24.123], [2.017, 7.013, 20.373], [5.367, 4.035, 22.739], [0.121, 4.368, 24.544], [7.122, 8.174, 23.002], [0.75, 3.308, 16.621], [0.118, 6.807, 24.469], [5.364, 6.762, 22.523], [3.394, 2.864, 20.892], [9.174, 6.673, 20.437], [5.376, 9.292, 22.72], [1.871, 6.767, 22.519], [5.854, 9.13, 18.43], [1.706, 8.039, 18.749], [7.116, 1.549, 24.507], [0.123, 9.605, 24.536], [0.121, 1.548, 24.497], [8.549, 4.248, 18.105], [3.623, 8.175, 22.999], [7.116, 6.808, 24.478], [4.947, 4.401, 17.764], [3.899, 7.946, 20.775], [2.34, 3.025, 18.24], [7.129, 2.852, 21.012], [8.863, 6.764, 22.52], [7.126, 9.604, 24.541], [7.788, 5.427, 19.708], [7.006, 7.855, 20.825], [0.008, 2.759, 20.877], [1.87, 5.515, 24.108], [0.122, 8.154, 20.834], [7.116, 2.921, 23.032], [5.368, 4.234, 19.794], [0.064, 9.288, 19.004], [8.869, 5.515, 24.11], [4.982, 2.283, 18.238], [5.334, 6.36, 18.495], [5.374, 0.253, 24.124], [1.875, 1.511, 22.544], [3.078, 1.123, 18.081], [8.871, 9.292, 22.718], [1.874, 0.253, 24.121], [10.099, 7.727, 15.78], [1.586, 3.814, 19.99], [5.462, 9.483, 20.245], [9.184, 9.604, 17.346], [9.611, 6.258, 13.582], [9.359, 7.442, 18.48], [4.389, 0.59, 10.424], [0.36, 10.494, 15.764], [7.148, 10.416, 13.208], [0.092, 3.968, 18.467], [1.312, 0.105, 18.163], [3.85, 8.059, 17.222], [9.89, 1.981, 16.029], [5.328, 6.995, 12.219], [4.15, 1.505, 14.891], [1.773, 4.385, 15.238], [6.82, 0.517, 17.52], [3.304, 4.777, 10.482], [3.431, 2.729, 11.876], [7.329, 5.67, 14.665], [9.301, 0.136, 14.003], [8.048, 2.118, 12.524], [7.885, 3.323, 14.874]]}, "structure_after_r2SCAN": {"cell_angstrom": [10.5, 10.5, 30.0], "elements": "Si O Si Si Si O O Si O O Si O O O O O Si O Si O O O O Si O Si Si O O O O Si O O O Si Si Si O O O Si Si Si Si O Si O O O O O O Si O O Si O O O O O O O O O Si O O Si O O Hf Hf O O O O Hf O Hf O O O O O O O Hf O O O O Hf Hf O O O Hf Hf O O Hf Hf O O O Hf O O O O O O O Hf Hf O Hf O O O O O O O O Hf O Hf O Hf Hf O O Hf O Hf O Hf O Hf Hf O Pr O O Pr Pr O O Ba O O Pr O Pr Ba O O O O Pr", "tags": "0001010000011000011101010110001101000011101101101010110000110100111010112122212111221112112122221221222122112211222122111122111212112112212211111111111111111111111", "positions_angstrom": [[4.517, 4.554, 6.439], [3.075, 4.313, 7.133], [4.161, 9.939, 6.457], [8.844, 7.947, 16.855], [8.043, 7.101, 6.522], [4.322, 3.588, 15.444], [4.951, 3.144, 5.783], [3.866, 0.668, 8.937], [1.1, 3.578, 8.8], [8.564, 9.489, 8.888], [5.426, 1.963, 6.8], [9.109, 9.854, 11.51], [9.626, 3.842, 13.352], [9.339, 2.092, 8.528], [1.422, 2.11, 6.692], [8.844, 5.83, 5.926], [1.598, 0.598, 7.273], [9.308, 4.465, 16.246], [0.902, 7.227, 10.738], [5.15, 0.944, 12.826], [9.036, 8.365, 6.584], [2.835, 0.135, 12.488], [6.899, 2.22, 7.366], [6.862, 7.149, 14.901], [2.257, 0.732, 8.751], [6.634, 6.763, 11.257], [8.716, 8.764, 10.322], [7.51, 6.721, 8.02], [4.508, 1.939, 8.154], [8.569, 0.456, 6.631], [3.494, 5.56, 16.582], [2.189, 9.162, 12.44], [5.689, 4.797, 7.546], [6.658, 4.116, 17.016], [2.621, 10.382, 6.237], [6.006, 6.187, 8.319], [9.541, 4.578, 6.641], [8.461, 1.982, 7.146], [1.825, 8.637, 10.978], [5.844, 6.084, 9.924], [3.164, 8.208, 13.345], [9.264, 9.726, 7.421], [3.213, 4.775, 15.199], [4.323, 7.069, 13.513], [1.624, 3.633, 7.247], [1.642, 6.317, 9.698], [10.091, 0.037, 12.638], [5.227, 0.574, 5.985], [0.051, 1.506, 12.163], [0.638, 4.596, 6.382], [0.774, 9.527, 13.212], [5.017, 7.252, 7.598], [5.223, 7.502, 14.803], [3.909, 1.196, 11.839], [9.304, 4.631, 8.275], [4.519, 5.859, 5.448], [5.155, 7.275, 5.971], [0.322, 10.137, 7.465], [7.309, 7.614, 16.424], [1.951, 1.552, 15.996], [6.736, 7.377, 5.587], [9.897, 7.704, 10.245], [4.384, 8.617, 5.55], [4.37, 9.854, 8.096], [7.799, 5.923, 11.869], [9.718, 3.491, 10.725], [9.424, 2.758, 12.167], [8.979, 3.137, 6.125], [3.604, 5.647, 13.833], [10.008, 3.449, 9.16], [0.764, 6.622, 12.228], [7.221, 8.252, 10.784], [3.386, 2.851, 22.972], [5.046, 2.169, 20.265], [8.63, 1.44, 22.487], [3.388, 1.479, 24.447], [1.639, 3.969, 22.67], [6.49, 0.499, 20.069], [-0.112, 2.854, 22.968], [0.091, 5.529, 20.419], [8.553, 1.657, 20.392], [2.629, 5.304, 19.716], [5.135, 1.44, 22.486], [3.384, 6.738, 24.418], [4.116, 0.07, 16.686], [9.321, 10.435, 19.972], [6.522, 1.114, 15.22], [1.641, 9.225, 22.658], [5.624, 6.018, 20.245], [7.59, 8.12, 13.84], [6.887, 4.299, 24.491], [3.848, 0.306, 19.702], [3.383, 4.296, 24.493], [-0.11, 8.109, 22.939], [5.135, 5.447, 24.056], [8.635, 3.966, 22.676], [8.108, 2.28, 18.488], [3.393, 9.535, 24.477], [8.64, 0.184, 24.064], [1.795, 6.931, 20.316], [5.135, 3.967, 22.681], [-0.111, 4.299, 24.485], [6.89, 8.105, 22.943], [0.625, 3.256, 16.54], [-0.114, 6.739, 24.41], [5.132, 6.694, 22.464], [3.188, 2.798, 20.826], [8.961, 6.631, 20.382], [5.144, 9.223, 22.661], [1.639, 6.698, 22.46], [5.684, 9.04, 18.402], [1.495, 7.925, 18.676], [6.884, 1.481, 24.448], [-0.109, 9.536, 24.477], [-0.111, 1.48, 24.438], [8.417, 4.182, 18.043], [3.391, 8.106, 22.94], [6.884, 6.739, 24.419], [4.827, 4.333, 17.673], [3.664, 7.904, 20.718], [2.173, 2.931, 18.169], [6.91, 2.798, 20.954], [8.631, 6.695, 22.461], [6.893, 9.536, 24.482], [7.618, 5.364, 19.615], [6.799, 7.77, 20.772], [-0.225, 2.703, 20.813], [1.638, 5.447, 24.049], [-0.091, 8.1, 20.767], [6.884, 2.852, 22.974], [5.164, 4.158, 19.717], [-0.113, 9.219, 18.935], [8.636, 5.446, 24.051], [4.843, 2.211, 18.153], [5.164, 6.285, 18.439], [5.142, 0.184, 24.065], [1.643, 1.442, 22.485], [2.924, 1.044, 17.982], [8.639, 9.224, 22.659], [1.642, 0.185, 24.063], [9.911, 7.672, 15.699], [1.384, 3.735, 19.926], [5.265, 9.405, 20.197], [9.02, 9.569, 17.256], [9.484, 6.2, 13.59], [9.174, 7.402, 18.404], [4.38, 0.585, 10.42], [0.224, 10.446, 15.737], [7.104, 10.383, 13.193], [-0.058, 3.883, 18.388], [1.184, -0.023, 18.056], [3.672, 7.994, 17.195], [9.737, 1.944, 15.997], [5.235, 6.978, 12.174], [4.08, 1.433, 14.844], [1.677, 4.315, 15.148], [6.621, 0.46, 17.502], [3.218, 4.835, 10.765], [3.361, 2.657, 11.944], [7.215, 5.619, 14.616], [9.228, 0.14, 13.981], [7.983, 2.089, 12.483], [7.804, 3.237, 14.849]]}, "notes_on_the_results": {"known_limit": "Where our DFT code holds a lanthanide's 4f shell in the core, it uses pslibrary's PAW files with an added f projector. That projector was set by agreement with VASP, so a repeat in VASP isn't wholly independent. "}, "run_times": ["melt and quench of 2 cells with the learned potential PET-MAD, 64 runs (163 atoms): 4,009 to 5,451 s each on 4 vCPUs (AMD EPYC).", "r²SCAN relaxation in our DFT code, 128 runs (163 atoms): 138 to 1,197 s each on 16 vCPUs (AMD EPYC, Intel Xeon).", "HSE06 single point in our DFT code, 4 runs (163 atoms): 580 to 788 s each on 16 vCPUs (AMD EPYC)."]}